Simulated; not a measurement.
{"material": "amorphous Mg₀.₆Hf₀.₄O₁.₄ on 4H-SiC", "family": "amorphous insulators on GaN and silicon carbide", "design": {"channel": "4H-SiC", "host": "Mg", "guest": "Hf", "share": 0.4, "nitrogen": 0}, "what": "one cell of amorphous Mg₀.₆Hf₀.₄O₁.₄", "formula": "Hf19Mg28O66", "method": "Quenched from the melt with the learned potential PET-MAD, which also gave the vibrations, and relaxed with its cell in r²SCAN (our DFT code). The gap with vibrations is from one snapshot, so its difference from the gap at rest is noisy. A gap is at Γ. It passes over one filled level for every 20 anions, and up to as many empty ones that are spread over fewer than ten atoms. The optical permittivity is from r²SCAN in VASP.", "check_against_measurements": {"summary": "Barriers for holes were compared with 18 photoemission values from three groups, mostly of simple oxides on GaN. A change of insulator within one group's values was 0.63 eV off, against 1.03 eV for predicting no change, but among the metal oxides alone it was hardly better than predicting no change. Barriers for electrons failed the same check (1.6 eV off, no better than no change), and oxynitrides, the interface's own dipole and the other properties are unchecked.", "properties": {"barrier for holes": {"bar": "missed, with an error in a change of 0.63 eV, where 0.5 was allowed and predicting no change gives 1.03", "least_change_taken_as_resolved": "0.65 eV"}}, "failed": {"barrier for electrons": "an error in a change of 1.63 eV, against a bar of 0.50 and 1.60 for predicting no change"}}, "caveats": ["The hybrid's gaps of these glasses can miss those of real films by about 2 eV either way. Silica's is 9.9 eV against a measured 8.9 (Afanas'ev and Stesmans, 2000), and MgO's barriers on GaN are 2.3 eV for holes and 0.1 for electrons, against a measured 1.2 and 2.8 (Supardan and colleagues, 2019)."], "caution": "Some of these results are doubtful; see the notes after them.", "quench_ps": 14.1, "partly_crystallised": false, "density_g_cm3": 6.059, "optical_permittivity_zz": 3.376, "gap_ev": {"r2scan": 4.19, "hse06": 5.183, "dielectric_dependent_pbe0": 6.355, "dielectric_dependent_pbe0_with_vibrations": 6.266}, "cations": {"Hf": {"anions_around": 6.263, "median_bond_angstrom": 2.103}, "Mg": {"anions_around": 4.571, "median_bond_angstrom": 2.006}}, "largest_force_left_ev_angstrom": 0.047, "structure_from_learned_potential": {"lattice_angstrom": [[11.207, 0.0, 0.0], [0.0, 11.207, 0.0], [0.0, 0.0, 11.207]], "sites_fractional": [["O", 0.7405, 0.2285, 0.7455], ["O", 0.5669, 0.3894, 0.8543], ["O", 0.4968, 0.284, 0.6406], ["O", 0.3835, 0.5323, 0.8721], ["Mg", 0.3903, 0.6848, 0.9419], ["Mg", 0.8256, 0.2784, 0.6021], ["Hf", 0.1253, 0.0415, 0.6837], ["Mg", 0.4208, 0.4345, 0.7391], ["O", 0.9425, 0.0035, 0.1407], ["Mg", 0.5217, 0.6668, 0.5297], ["O", 0.7839, 0.2303, 0.1987], ["Mg", 0.8811, 0.7926, 0.8082], ["Mg", 0.7101, 0.4121, 0.7623], ["O", 0.657, 0.1469, 0.9523], ["O", 0.9569, 0.3892, 0.6273], ["Mg", 0.4439, 0.2359, 0.3045], ["Hf", 0.2618, 0.8235, 0.3698], ["O", 0.7976, 0.7126, 0.9479], ["O", 0.9181, 0.6748, 0.674], ["Hf", 0.2507, 0.2149, 0.881], ["O", 0.8982, 0.4516, 0.3386], ["Hf", 0.7777, 0.0896, 0.0757], ["O", 0.5335, 0.0152, 0.7606], ["Hf", 0.1128, 0.5135, 0.0047], ["O", 0.1851, 0.8707, 0.5246], ["O", 0.2653, 0.0467, 0.8077], ["Hf", 0.5416, 0.3945, 0.4984], ["Mg", 0.0251, 0.4078, 0.4595], ["O", 0.1814, 0.3855, 0.5352], ["O", 0.0384, 0.6413, 0.8891], ["O", 0.5936, 0.7874, 0.2593], ["O", 0.4123, 0.8088, 0.5012], ["O", 0.4981, 0.8104, 0.9825], ["Hf", 0.9614, 0.6308, 0.301], ["O", 0.2167, 0.6478, 0.6152], ["O", 0.9325, 0.8352, 0.4836], ["O", 0.8981, 0.1328, 0.9448], ["O", 0.4473, 0.5643, 0.1099], ["O", 0.4295, 0.2221, 0.9132], ["Mg", 0.8337, 0.0779, 0.791], ["Mg", 0.32, 0.2619, 0.5719], ["Mg", 0.5713, 0.6113, 0.2303], ["O", 0.1811, 0.9114, 0.0362], ["Mg", 0.2928, 0.6032, 0.1812], ["O", 0.0786, 0.4192, 0.8527], ["O", 0.3823, 0.3501, 0.4235], ["O", 0.9499, 0.0802, 0.6564], ["O", 0.3831, 0.9007, 0.2534], ["Mg", 0.4077, 0.9434, 0.8755], ["O", 0.8117, 0.6597, 0.4086], ["Mg", 0.1129, 0.3404, 0.6947], ["Hf", 0.569, 0.1891, 0.7921], ["Mg", 0.9649, 0.2928, 0.9096], ["O", 0.0952, 0.852, 0.7254], ["O", 0.9663, 0.5762, 0.1163], ["O", 0.7969, 0.9854, 0.3304], ["O", 0.6791, 0.8889, 0.4983], ["Mg", 0.8697, 0.8341, 0.0584], ["Hf", 0.0586, 0.7386, 0.5753], ["O", 0.584, 0.5497, 0.4007], ["Mg", 0.5156, 0.1611, 0.0545], ["Mg", 0.5188, 0.9137, 0.4076], ["O", 0.7212, 0.921, 0.0573], ["Hf", 0.8182, 0.5598, 0.0163], ["O", 0.9787, 0.8814, 0.9258], ["O", 0.6975, 0.5158, 0.1389], ["O", 0.2657, 0.3672, 0.0087], ["Mg", 0.7571, 0.501, 0.4296], ["O", 0.1667, 0.98, 0.2943], ["O", 0.1778, 0.4778, 0.1892], ["O", 0.0964, 0.7655, 0.3039], ["Mg", 0.04, 0.0321, 0.998], ["Hf", 0.6821, 0.1299, 0.3452], ["O", 0.8382, 0.4503, 0.8763], ["O", 0.9907, 0.051, 0.4261], ["Hf", 0.8478, 0.9948, 0.5294], ["O", 0.1728, 0.1482, 0.0447], ["O", 0.5189, 0.0894, 0.3946], ["O", 0.2933, 0.1778, 0.2414], ["O", 0.3109, 0.7991, 0.8243], ["Hf", 0.1765, 0.2995, 0.167], ["Hf", 0.5532, 0.8976, 0.1197], ["Mg", 0.781, 0.7311, 0.5725], ["Hf", 0.2729, 0.0158, 0.1475], ["Hf", 0.2659, 0.5319, 0.49], ["Hf", 0.4445, 0.4205, 0.9945], ["O", 0.5007, 0.3111, 0.1396], ["O", 0.8819, 0.78, 0.2252], ["O", 0.0183, 0.342, 0.0749], ["Mg", 0.6586, 0.3567, 0.193], ["Hf", 0.1421, 0.7914, 0.9042], ["O", 0.7662, 0.1542, 0.5009], ["O", 0.6295, 0.7103, 0.6539], ["Mg", 0.9285, 0.3217, 0.2286], ["O", 0.6208, 0.3085, 0.3571], ["O", 0.7955, 0.9193, 0.7087], ["O", 0.2248, 0.6612, 0.0249], ["O", 0.2839, 0.3189, 0.7388], ["Hf", 0.9861, 0.9262, 0.2975], ["Mg", 0.9631, 0.5246, 0.7615], ["O", 0.4203, 0.0176, 0.0451], ["O", 0.3067, 0.6448, 0.3496], ["O", 0.0738, 0.2754, 0.3156], ["Mg", 0.1414, 0.1312, 0.3951], ["O", 0.4261, 0.5224, 0.5833], ["O", 0.7087, 0.4204, 0.5809], ["Mg", 0.6244, 0.8842, 0.6781], ["Mg", 0.7469, 0.8122, 0.3386], ["Mg", 0.3035, 0.7989, 0.6483], ["O", 0.6102, 0.0754, 0.1778], ["O", 0.2085, 0.1298, 0.5566], ["O", 0.0873, 0.1882, 0.7969], ["O", 0.0667, 0.5882, 0.4521]]}, "structure_after_r2scan": {"lattice_angstrom": [[11.458, 0.158, -0.039], [0.158, 11.221, 0.062], [-0.039, 0.062, 10.933]], "sites_fractional": [["O", 0.7352, 0.2254, 0.7416], ["O", 0.5628, 0.3875, 0.8564], ["O", 0.4947, 0.2866, 0.6385], ["O", 0.375, 0.5303, 0.8683], ["Mg", 0.3909, 0.6791, 0.9481], ["Mg", 0.8243, 0.2864, 0.6016], ["Hf", 0.1263, 0.0346, 0.6773], ["Mg", 0.4142, 0.4324, 0.7337], ["O", 0.947, 0.0055, 0.1422], ["Mg", 0.5185, 0.6707, 0.5146], ["O", 0.781, 0.2317, 0.1971], ["Mg", 0.9019, 0.7945, 0.8004], ["Mg", 0.7054, 0.4062, 0.7689], ["O", 0.6579, 0.1401, 0.9554], ["O", 0.9594, 0.382, 0.6265], ["Mg", 0.4357, 0.2462, 0.3019], ["Hf", 0.2629, 0.8273, 0.3794], ["O", 0.8066, 0.7119, 0.9403], ["O", 0.9296, 0.6702, 0.6657], ["Hf", 0.254, 0.2053, 0.8804], ["O", 0.8959, 0.4485, 0.3383], ["Hf", 0.7822, 0.0871, 0.088], ["O", 0.5308, 0.0157, 0.7609], ["Hf", 0.1133, 0.5124, 0.003], ["O", 0.1887, 0.8871, 0.5385], ["O", 0.2661, 0.0387, 0.8031], ["Hf", 0.5407, 0.3985, 0.496], ["Mg", 0.0277, 0.3982, 0.4582], ["O", 0.1847, 0.3836, 0.5349], ["O", 0.0417, 0.6423, 0.8885], ["O", 0.6017, 0.7814, 0.253], ["O", 0.4074, 0.8149, 0.5054], ["O", 0.4998, 0.8043, 0.9828], ["Hf", 0.9612, 0.6214, 0.3028], ["O", 0.2185, 0.6541, 0.5992], ["O", 0.9119, 0.8381, 0.4894], ["O", 0.8963, 0.137, 0.9513], ["O", 0.4464, 0.5601, 0.1057], ["O", 0.4305, 0.219, 0.9137], ["Mg", 0.8309, 0.0785, 0.7991], ["Mg", 0.3226, 0.2584, 0.5667], ["Mg", 0.5737, 0.6105, 0.2191], ["O", 0.1876, 0.91, 0.0382], ["Mg", 0.2957, 0.5933, 0.1817], ["O", 0.0786, 0.4186, 0.85], ["O", 0.3793, 0.3689, 0.4168], ["O", 0.9522, 0.0773, 0.6686], ["O", 0.3841, 0.9054, 0.2667], ["Mg", 0.4077, 0.9383, 0.8745], ["O", 0.8115, 0.6575, 0.4016], ["Mg", 0.1163, 0.3329, 0.6932], ["Hf", 0.5686, 0.1857, 0.7934], ["Mg", 0.9708, 0.2894, 0.9085], ["O", 0.0857, 0.8431, 0.7254], ["O", 0.9665, 0.572, 0.1151], ["O", 0.8041, 0.9873, 0.3247], ["O", 0.6589, 0.9608, 0.49], ["Mg", 0.8738, 0.8316, 0.0539], ["Hf", 0.0617, 0.7415, 0.5601], ["O", 0.5838, 0.549, 0.3916], ["Mg", 0.5189, 0.1558, 0.0586], ["Mg", 0.4945, 0.9393, 0.4192], ["O", 0.7258, 0.9179, 0.0605], ["Hf", 0.8207, 0.5587, 0.0133], ["O", 0.9842, 0.8831, 0.9293], ["O", 0.7004, 0.5133, 0.1348], ["O", 0.2631, 0.3631, 0.011], ["Mg", 0.7533, 0.5013, 0.424], ["O", 0.1648, 0.9728, 0.2916], ["O", 0.1782, 0.475, 0.1986], ["O", 0.0875, 0.7688, 0.3545], ["Mg", 0.0422, 0.0341, 0.9989], ["Hf", 0.6657, 0.1179, 0.3654], ["O", 0.8385, 0.45, 0.8715], ["O", 0.0004, 0.0432, 0.4396], ["Hf", 0.8509, 0.0053, 0.536], ["O", 0.1741, 0.146, 0.0472], ["O", 0.4943, 0.1116, 0.4053], ["O", 0.2874, 0.176, 0.25], ["O", 0.3096, 0.7952, 0.8287], ["Hf", 0.1712, 0.2977, 0.1704], ["Hf", 0.5616, 0.8951, 0.1164], ["Mg", 0.7947, 0.7212, 0.5692], ["Hf", 0.2761, 0.0146, 0.1498], ["Hf", 0.2653, 0.526, 0.4796], ["Hf", 0.4375, 0.4138, 0.9914], ["O", 0.4997, 0.3082, 0.1399], ["O", 0.8955, 0.7788, 0.2236], ["O", 0.0186, 0.3417, 0.0761], ["Mg", 0.6555, 0.3534, 0.1928], ["Hf", 0.1444, 0.7895, 0.9073], ["O", 0.786, 0.1698, 0.4868], ["O", 0.6362, 0.7338, 0.616], ["Mg", 0.9235, 0.3144, 0.2296], ["O", 0.615, 0.3038, 0.36], ["O", 0.7953, 0.9233, 0.7088], ["O", 0.2232, 0.6572, 0.029], ["O", 0.2854, 0.3134, 0.7395], ["Hf", 0.9839, 0.9264, 0.3043], ["Mg", 0.9639, 0.5199, 0.7548], ["O", 0.4225, 0.0155, 0.0472], ["O", 0.306, 0.6515, 0.3454], ["O", 0.0684, 0.2699, 0.3191], ["Mg", 0.1428, 0.1251, 0.3937], ["O", 0.4253, 0.5302, 0.5793], ["O", 0.7041, 0.4266, 0.5831], ["Mg", 0.6292, 0.8997, 0.6664], ["Mg", 0.7529, 0.8161, 0.3276], ["Mg", 0.3031, 0.7934, 0.6524], ["O", 0.6102, 0.0687, 0.1897], ["O", 0.2059, 0.1355, 0.5577], ["O", 0.0921, 0.185, 0.8017], ["O", 0.0664, 0.573, 0.4495]]}, "notes_on_the_results": {"known_limit": "Against 12 measured cases on GaN and SiC, ten of this method's conduction edges were within about 0.8 eV, as often high as low. MgO's was about 3 eV too low, and that of an oxide of Al and Ti 1.5 eV too high. So a change in the barrier for electrons between insulators was no better than predicting none. "}, "run_times": ["r²SCAN and HSE06 on the channel's crystal in our DFT code (8 atoms): 8 s on 16 vCPUs (Intel Xeon).", "melt, quench and vibrations of the glass with PET-MAD, 6 runs (113 atoms): 3,678 to 3,972 s each on 4 vCPUs (AMD EPYC).", "r²SCAN relaxation of the glass in our DFT code, 6 runs (113 atoms): 161 to 482 s each on 16 vCPUs (AMD EPYC, Intel Xeon).", "levels of the glass in our DFT code, once with HSE06 and twice with dielectric-dependent PBE0, 6 runs (113 atoms): 420 to 601 s each on 16 vCPUs (AMD EPYC).", "melt and quench of the insulator on the channel with PET-MAD, 10 runs (288 atoms): 984 to 3,039 s each on 16 vCPUs (AMD EPYC).", "r²SCAN relaxation of the stack in our DFT code, 10 runs (384 atoms): 205 to 358 s each on 16 vCPUs (AMD EPYC, Intel Xeon)."]}